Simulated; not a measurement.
{"material": "amorphous Hf₈₃Sc₁₁Ta₆ oxide", "family": "amorphous high-κ oxides", "design": {"base": "Hf", "second": "Sc", "second_percent": 11, "third": "Ta", "third_percent": 6, "fourth": null, "fourth_percent": 0, "nitrogen": 0}, "nominal_atomic_percent": {"Hf": 27.9, "O": 66.39, "Sc": 3.7, "Ta": 2.02}, "method": "One cell of this glass, which learned potentials quenched from the melt and DFT then relaxed. One cell's values scatter about the glass's. Springs kept the hot anions from pairing. So fast a quench leaves more disorder than a real glass has, and the composition may really crystallise or unmix. VASP then calculated the cells in r²SCAN+rVV10 at one k-point, without spin. A cell counts as relaxed if no force is over 0.15 eV/Å. A learned potential proposes how the ions follow a strain or a field, and directions in which it slides are pinned. That can leave one cell's modulus a fifth too high. The moduli are Voigt's averages, an upper bound. Neighbours are counted within 1.32 times the cation's usual distance to its three nearest anions, and their means are over the cations. The mean bond length averages each kind of bond's median. The formation energy is from the elements' crystals and molecules, whose runs had their own cutoff and k-meshes, with no correction. The electrons' responses are plain r²SCAN's. The spectrum is of independent electrons on a finer mesh, with the empty bands raised by HSE06's shift. Tauc's line is fitted where α is 30,000 to 200,000 per cm, and no gap is given where it ends well below the cells' lowest transitions. The index is at 633 nm, from ε∞ in a finite field, with that spectrum's dispersion.", "check_against_measurements": {"summary": "Against measurements on dense films and bulk glasses of oxides and oxynitrides, this method's mean error, and its root-mean-square error in a change, were: density 1% low and 5% (45 cases); Young's modulus 18% low and 21% (29 cases); index 1% high and 3% (34 cases); dielectric constant κ 3% low and 37% (76 cases); Tauc gap 13% low and 23% (31 cases, and 1 with no value). Over amorphous materials of all sorts, they were 1% high and 2% for 50 bond lengths, and 1% high and 13% for 53 coordination numbers. No formation energy or thermal conductivity was compared.", "properties": {"density": {"bar": "met", "least_change_taken_as_resolved": "12%"}, "Young's modulus": {"bar": "missed, with an error in a change of 21% (23% among films), against a bar of 11% and 64% for predicting no change", "least_change_taken_as_resolved": "26%"}, "refractive index": {"bar": "missed, with an error in a change of 4.1% among films, against a bar of 3.5% and 19% for predicting no change", "least_change_taken_as_resolved": "7%"}, "dielectric constant κ": {"bar": "missed, with an error in a change of 37% (45% among films), against a bar of 15% and 90% for predicting no change", "least_change_taken_as_resolved": "57%"}, "Tauc gap": {"bar": "missed, with an error in a change of 23%, against a bar of 9% and 39% for predicting no change", "least_change_taken_as_resolved": "26%"}, "mean bond length": {"bar": "missed, with an error in a change of 2.7% among films, against a bar of 2% and 22% for predicting no change", "least_change_taken_as_resolved": "4%"}, "mean coordination number": {"bar": "missed, with an error in a change of 13% (15% among films), against a bar of 10% and 69% for predicting no change", "least_change_taken_as_resolved": "17%"}}}, "atoms_in_the_cell": {"Hf": 29, "O": 66, "Sc": 2, "Ta": 2}, "density_g_per_cm3": 8.892, "youngs_modulus_gpa": 135.045, "mean_coordination": 6.152, "mean_bond_length_angstrom": 2.082, "formation_energy_ev_per_atom": -3.674, "bulk_modulus_gpa": 116.128, "shear_modulus_gpa": 51.694, "failures": [], "structure_from_the_learned_potential": {"cubic_cell_side_angstrom": 10.788, "positions_angstrom": {"Hf": [[6.902, 2.308, 7.695], [2.527, 10.26, 5.126], [1.552, 2.1, 6.511], [2.4, 7.596, 3.269], [7.682, 0.396, 5.336], [7.58, 8.653, 3.357], [4.696, 1.962, 5.095], [2.335, 7.727, 7.167], [0.457, 5.023, 7.71], [10.168, 9.281, 0.576], [0.281, 3.496, 1.96], [7.508, 4.983, 1.984], [10.153, 6.878, 3.456], [7.18, 5.796, 7.228], [5.156, 7.414, 1.702], [9.24, 3.608, 4.938], [1.933, 0.178, 0.253], [2.429, 3.459, 10.1], [3.95, 4.507, 7.129], [9.346, 5.498, 10.134], [1.575, 6.888, 0.132], [4.458, 8.806, 9.463], [5.796, 3.915, 10.327], [3.6, 4.297, 2.336], [7.106, 0.423, 10.41], [5.354, 8.004, 5.73], [10.138, 1.703, 9.441], [10.512, 0.031, 3.509], [4.487, 10.68, 2.127]], "O": [[7.387, 5.305, 10.758], [8.327, 9.53, 10.564], [8.631, 1.34, 0.773], [2.866, 0.908, 1.836], [9.634, 10.322, 5.438], [3.203, 5.784, 3.725], [6.555, 1.504, 4.07], [9.828, 2.129, 3.209], [0.282, 3.799, 5.982], [6.21, 0.785, 1.456], [0.218, 7.079, 7.353], [5.892, 7.399, 3.861], [1.077, 0.962, 4.842], [4.525, 2.991, 3.438], [5.453, 3.272, 6.5], [9.628, 8.828, 2.59], [6.766, 4.262, 8.442], [0.284, 0.085, 1.643], [0.835, 6.982, 2.112], [2.34, 5.757, 6.712], [1.232, 9.364, 6.62], [5.542, 7.523, 10.461], [6.829, 3.162, 1.223], [0.014, 10.725, 9.974], [7.839, 3.62, 3.437], [8.316, 0.026, 3.291], [8.259, 1.243, 8.864], [3.874, 10.048, 0.106], [6.76, 9.414, 5.083], [1.841, 4.619, 1.0], [1.957, 3.603, 8.036], [3.289, 8.244, 5.201], [0.184, 1.493, 7.728], [9.775, 4.011, 8.754], [2.561, 1.539, 9.743], [8.18, 6.715, 2.737], [1.831, 3.501, 3.225], [4.091, 3.4, 0.557], [4.193, 0.131, 4.164], [6.165, 9.881, 9.17], [0.892, 5.44, 9.618], [3.196, 0.947, 6.407], [9.181, 7.771, 5.072], [10.167, 7.273, 10.728], [1.305, 9.417, 3.745], [10.393, 4.837, 3.641], [9.097, 9.186, 7.817], [3.881, 8.814, 2.591], [1.413, 8.908, 0.309], [5.974, 2.053, 9.554], [2.685, 7.577, 9.172], [4.123, 4.476, 9.128], [5.165, 6.015, 6.487], [6.742, 7.779, 7.215], [6.373, 9.065, 1.886], [4.148, 8.729, 7.416], [3.261, 6.814, 1.278], [8.408, 6.527, 8.651], [8.4, 2.208, 6.159], [9.517, 4.605, 1.193], [5.5, 5.401, 1.887], [0.519, 2.595, 0.137], [6.148, 0.832, 6.579], [0.969, 6.878, 4.699], [3.02, 3.418, 5.649], [8.445, 5.107, 5.914]], "Sc": [[7.651, 8.433, 8.967], [1.659, 4.872, 4.697]], "Ta": [[10.142, 8.696, 6.443], [7.681, 1.834, 2.388]]}}, "structure_relaxed_by_dft": {"cubic_cell_side_angstrom": 10.767, "positions_angstrom": {"Hf": [[6.886, 2.302, 7.7], [2.531, 10.244, 5.12], [1.56, 2.082, 6.519], [2.395, 7.594, 3.246], [7.664, 0.383, 5.348], [7.565, 8.639, 3.348], [4.692, 1.956, 5.096], [2.307, 7.708, 7.127], [0.445, 4.993, 7.686], [10.144, 9.278, 0.577], [0.291, 3.484, 1.966], [7.502, 4.972, 1.986], [10.132, 6.863, 3.45], [7.175, 5.782, 7.203], [5.152, 7.404, 1.672], [9.24, 3.577, 4.932], [1.917, 0.195, 0.249], [2.43, 3.454, 10.074], [3.943, 4.498, 7.113], [9.344, 5.485, 10.122], [1.567, 6.888, 0.118], [4.437, 8.811, 9.415], [5.785, 3.937, 10.316], [3.604, 4.278, 2.326], [7.085, 0.422, 10.399], [5.332, 7.971, 5.704], [10.103, 1.71, 9.433], [10.499, 0.026, 3.514], [4.47, 10.666, 2.111]], "O": [[7.381, 5.313, 10.74], [8.302, 9.503, 10.544], [8.624, 1.325, 0.776], [2.849, 0.924, 1.836], [9.615, 10.302, 5.433], [3.194, 5.774, 3.701], [6.547, 1.501, 4.082], [9.814, 2.128, 3.225], [0.292, 3.771, 5.97], [6.193, 0.797, 1.471], [0.2, 7.048, 7.325], [5.88, 7.374, 3.825], [1.081, 0.965, 4.842], [4.543, 2.995, 3.436], [5.443, 3.26, 6.504], [9.616, 8.816, 2.593], [6.75, 4.262, 8.426], [0.272, 0.101, 1.643], [0.829, 6.966, 2.104], [2.324, 5.736, 6.693], [1.217, 9.349, 6.604], [5.536, 7.524, 10.4], [6.839, 3.16, 1.21], [0.02, 10.701, 9.951], [7.821, 3.612, 3.445], [8.3, 0.023, 3.305], [8.24, 1.221, 8.856], [3.861, 10.034, 0.104], [6.734, 9.384, 5.081], [1.838, 4.616, 0.999], [1.966, 3.605, 8.014], [3.274, 8.221, 5.179], [0.17, 1.488, 7.718], [9.753, 3.96, 8.761], [2.563, 1.537, 9.69], [8.168, 6.707, 2.725], [1.842, 3.485, 3.222], [4.082, 3.38, 0.55], [4.183, 0.141, 4.147], [6.145, 9.876, 9.146], [0.868, 5.429, 9.594], [3.204, 0.929, 6.409], [9.134, 7.758, 5.058], [10.151, 7.267, 10.708], [1.316, 9.404, 3.726], [10.394, 4.822, 3.639], [9.051, 9.158, 7.811], [3.883, 8.801, 2.582], [1.415, 8.903, 0.343], [5.976, 2.064, 9.558], [2.653, 7.59, 9.141], [4.114, 4.496, 9.117], [5.159, 5.986, 6.444], [6.707, 7.756, 7.211], [6.361, 9.061, 1.865], [4.129, 8.711, 7.373], [3.255, 6.82, 1.256], [8.397, 6.496, 8.632], [8.378, 2.201, 6.156], [9.499, 4.59, 1.199], [5.49, 5.383, 1.837], [0.542, 2.565, 0.152], [6.128, 0.829, 6.586], [0.966, 6.887, 4.702], [3.022, 3.399, 5.636], [8.469, 5.093, 5.909]], "Sc": [[7.607, 8.394, 8.975], [1.667, 4.863, 4.69]], "Ta": [[10.105, 8.671, 6.438], [7.664, 1.835, 2.397]]}}, "run_times": ["melt and quench on the learned potential PET-MAD-S 1.6 (with VASP's single points, to correct its pressure), 6 runs (99 to 101 atoms): 7,357 to 10,701 s each on 4 vCPUs (AMD EPYC).", "r²SCAN+rVV10 relaxation in VASP, 6 runs (99 to 101 atoms): 511 to 1,324 s each on 16 vCPUs (AMD EPYC).", "r²SCAN response to a field in VASP, 4 runs (101 atoms): 1,834 to 2,826 s each on 16 vCPUs (AMD EPYC, Intel Xeon).", "r²SCAN+rVV10 force constants in VASP, 4 runs (101 atoms): 600 to 952 s each on 16 vCPUs (AMD EPYC, Intel Xeon).", "r²SCAN+rVV10 elastic constants in VASP, 6 runs (99 to 101 atoms): 1,278 to 2,597 s each on 16 vCPUs (AMD EPYC, Intel Xeon).", "HSE06 levels in VASP, 4 runs (101 atoms): 301 to 388 s each on 16 vCPUs (AMD EPYC).", "r²SCAN optical spectrum in VASP, 4 runs (101 atoms): 608 to 939 s each on 16 vCPUs (AMD EPYC, Intel Xeon)."]}